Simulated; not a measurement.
{"formula": "CrTi2Se6", "space_group": "C2/m", "property": "electric field gradients and quadrupole couplings", "method": {"name": "r²SCAN+rVV10", "program": "dft", "known_error": "In our tests on 74 crystals, none a known magnet or with a U, 83 quadrupole couplings lay typically 10% from the measured ones, but small ones can be far off, and in four salts with nearly degenerate d orbitals Fe's Mössbauer splittings were mostly 1.6 to 3 times too large."}, "notes": ["The gradients are for atoms at rest. Vzz is the tensor's principal value of largest size. A coupling is the size of eQVzz/h, for the isotope's tabulated quadrupole moment Q (Stone, IAEA, INDC(NDS)-0833, 2021). A site's number counts its element's sites in the structure's order.", "The gradients are those of the magnetic state, whose order, uneven filling of the orbitals or slight distortion can give a site a gradient or an asymmetry that the structure's symmetry forbids. Where it makes a site's atoms differ, the largest is given. An NQR line leaves out the hyperfine field of that order, which would split it.", "The remaining notes are on the crystal's structure and ground state.", "Without a U, r²SCAN+rVV10 can turn an insulating sulfide or selenide with moments into a metal, as r²SCAN did GaV₄S₈ in our tests, though most such metals had no gap in HSE06 either.", "r²SCAN+rVV10 can give a metal moments that are too large, or that the real one lacks, and can choose the wrong order."], "caution": "Some of these results are doubtful; see the notes after them.", "structure": {"cell": {"a": 16.072, "b": 3.523, "c": 7.413, "beta": 109.03}, "sites": [["Cr", "2a", 0, 0, 0], ["Ti", "4i", 0.3378, 0, 0.6732], ["Se", "4i", 0.1646, 0, 0.0827], ["Se", "4i", 0.168, 0, 0.5794], ["Se", "4i", 0.5009, 0, 0.7582]], "relaxed_in": "r²SCAN+rVV10", "starting_structure": "a calculated one from the Alexandria database"}, "values": {"sites": {"Cr": {"Vzz_1e21_V_per_m2": -2.71, "asymmetry": 0.89, "isotope": "53Cr", "quadrupole_coupling_size_MHz": 9.82, "highest_NQR_line_MHz": 5.52}, "Ti": {"Vzz_1e21_V_per_m2": -2.63, "asymmetry": 0.08, "Vzz_axis": "at 48° to its shortest bond (to Se)", "isotope": "49Ti", "quadrupole_coupling_size_MHz": 15.7, "highest_NQR_line_MHz": 3.36}, "Se1": {"Vzz_1e21_V_per_m2": -8.21, "asymmetry": 0.91}, "Se2": {"Vzz_1e21_V_per_m2": -6.56, "asymmetry": 0.36}, "Se3": {"Vzz_1e21_V_per_m2": -10.4, "asymmetry": 0.13}}}, "ground_state": {"method": "r²SCAN+rVV10", "program": "dft", "energy_above_hull_meV_per_atom": 19, "magnetic_order": "ferromagnetic", "kind_of_order_is_decided_in_this_method": false}, "notes_on_the_results": {"notes": ["At Cr, Se1, Se2 and Se3, a coarser mesh of k-points may change the gradient by up to a quarter, or by 0.04 × 10²¹ V/m² where it is small.", "Where the asymmetry is near 1, Vzz's sign and axis say little.", "The remaining notes are on the crystal's structure and ground state.", "The magnetic order is undecided, since the lowest states are too close to rank with confidence."]}, "run_times": {"this_property": ["r²SCAN+rVV10 single point with electric field gradients, 2 runs (9 atoms, spin-polarised): 77 s (972 k-points) and 3.2 min (2,112 k-points) on 16 vCPUs (AMD EPYC)."]}}